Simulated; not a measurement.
{"formula": "BiSnSbO6", "space_group": "P312", "property": "spin–orbit splittings at the band edges", "method": {"name": "r²SCAN with spin–orbit coupling", "program": "dft", "known_error": "In our tests on 11 semiconductors with no atom heavier than tellurium, r²SCAN's split-off energies were typically 5% under the measured ones (in Carrier and Wei, arXiv:cond-mat/0403409), while its gaps are usually too narrow, and its spin splittings have had only one test against measurement (Sakano et al., arXiv:1205.3005)."}, "notes": ["The bands, and so the gap, were made self-consistent with spin–orbit coupling, with no atom moved.", "Coordinates of k are in the reciprocal axes of the conventional cell.", "The remaining notes are on the crystal's structure and ground state.", "With spin–orbit coupling a gap in r²SCAN is usually too narrow, so it needn't be nearer the real one than the gap without."], "structure": {"cell": {"a": 5.357, "c": 4.965}, "sites": [["Bi", "1a", 0, 0, 0], ["Sn", "1d", "1/3", "2/3", 0.5], ["Sb", "1f", "2/3", "1/3", 0.5], ["O", "6l", 0.3697, 0.01, 0.2791]], "relaxed_in": "r²SCAN", "starting_structure": "a calculated one, made by putting other elements into a structure from the Materials Project or the Crystallography Open Database and relaxing it with the learned potential PET-OMat"}, "values": {"r²SCAN_gap_without_the_coupling_eV": 2.78, "r²SCAN_gap_with_the_coupling_eV": 2.39, "valence_top_at": "near k = (0.33, 0.33, 0.16)", "conduction_bottom_at": "near k = (0.01, 0, 0.5)", "valence_spin_splitting_meV": 1, "conduction_spin_splitting_meV": 5, "conduction_spin_splitting_coefficient_α_eV_Å": 0.17}, "measured": ["Measured on BiSnSbO6 (cubic pyrochlore, Fd-3m): band gap 2.83 eV (powder, UV-vis diffuse reflectance)."], "ground_state": {"method": "r²SCAN", "program": "dft", "energy_above_hull_meV_per_atom": 30, "magnetic_order": "none"}, "notes_on_the_results": {"notes": ["Without the coupling, neither edge is a threefold level that lies clear of the other bands, so no split-off energy is given.", "Spins at the valence edge: the band's two branches lie within 1 meV of each other. The edge is a valley away from the k-points at which time reversal makes them meet, so it has no linear coefficient.", "Spins at the conduction edge: the band's two branches lie 4.7 meV apart. The edge lies 0.014 Å⁻¹ from A, where time reversal makes them meet, and under 1 meV lower than the band there. Near A they part by 2αk, with a linear coefficient α of 0.17 eV Å across [0 0 1] and 0.06 along it. The spins point towards the point or away from it, in a radial pattern, one way where k lies along [0 0 1] and the other way where it lies across that. Their component along any one axis makes up at most 48% of their squared length, with each direction of k weighted by its splitting squared. Rashba's pattern makes up 0% of the spins' squared length, with the same weights.", "The remaining notes are on the crystal's structure and ground state.", "Without spin–orbit coupling, a wide gap in r²SCAN of an oxide of Bi is typically within about 10% of the measured edge of absorption."]}, "run_times": {"this_property": ["r²SCAN+SOC single point with band energies (9 atoms, 96 k-points, with a search for the band edges over many further k-points): 13 s on 16 vCPUs (AMD EPYC)."]}}